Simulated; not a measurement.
{"formula": "Cu3(TeO3)2F2", "space_group": "C2/m", "property": "magnetic ordering temperature, exchange couplings and magnons", "method": {"name": "r²SCAN linear response, with a classical Monte Carlo", "program": "The DFT code and UppASD 6.0.2"}, "notes": ["The spins are turned slightly, with all the electrons free to relax, and the energy is mapped on E = −Σ J e·e over pairs of unit vectors, so a positive J favours parallel spins.", "The magnons are from linear spin-wave theory without anisotropy.", "The response leaves out the U with which the crystal was relaxed.", "The Curie–Weiss temperature is much rougher than an ordering temperature, and can have the wrong sign where couplings compete.", "A coupling's neighbours are the number of such pairs that an atom of its first site has, on average.", "With the same couplings, quantum spins S would have mean-field and Curie–Weiss temperatures (S + 1)/S times as large as these classical ones.", "An element's sites are numbered as they come in the structure.", "The values leave out spin–orbit coupling.", "The remaining notes are on the crystal's structure and ground state.", "In our tests on ten oxides and oxychlorides of divalent Cu, the gap in r²SCAN with a U missed measured ones by 0.4 eV on average, and was from 1.0 too narrow to 0.4 too wide.", "r²SCAN+U+rVV10 can choose the wrong magnetic order, or give one to a crystal that really has none."], "structure": {"cell": {"a": 9.214, "b": 6.243, "c": 6.698, "beta": 105.85}, "sites": [["Cu", "2a", 0, 0, 0], ["Cu", "4i", 0.4352, 0, 0.1973], ["Te", "4i", 0.1696, 0, 0.6792], ["O", "4i", 0.3604, 0, 0.8568], ["O", "8j", 0.0734, 0.1956, 0.823], ["F", "4i", 0.3089, 0, 0.3811]], "relaxed_in": "r²SCAN+U+rVV10 (U = 3 eV on Cu)", "starting_structure": "a calculated one from the Open Quantum Materials Database"}, "values": {"neel_temperature_K": 55, "mean_field_temperature_K": 186, "curie_weiss_temperature_K": -175, "model_keeps_the_order": true, "magnon_bandwidth_meV": 178, "fastest_magnon_speed_km_per_s": 20, "slowest_magnon_speed_km_per_s": 3.7, "mean_spins_with_what_they_induce_μB": {"Cu1": 0.84, "Cu2": 0.91}, "chief_couplings": [{"pair": "Cu2–Cu2", "distance_Å": 3.18, "neighbours": 1, "spins": "parallel", "J_meV": 4.3}, {"pair": "Cu2–Cu2", "distance_Å": 3.9, "neighbours": 1, "spins": "parallel", "J_meV": -0.2}, {"pair": "Cu2–Cu2", "distance_Å": 6.24, "neighbours": 2, "spins": "parallel", "J_meV": -5.2}, {"pair": "Cu1–Cu2", "distance_Å": 3.5, "neighbours": 4, "spins": "opposed", "J_meV": -16.6}, {"pair": "Cu1–Cu2", "distance_Å": 3.86, "neighbours": 2, "spins": "parallel", "J_meV": 0.16}, {"pair": "Cu1–Cu1", "distance_Å": 6.24, "neighbours": 2, "spins": "parallel", "J_meV": 1.8}]}, "ground_state": {"method": "r²SCAN+U+rVV10", "program": "dft", "energy_above_hull_meV_per_atom": 75, "magnetic_order": "antiferromagnetic"}, "notes_on_the_results": {"notes": ["In this calculation it is an insulator.", "All of one atom's couplings add up to: Cu1 +71.1, Cu2 +30.6 meV. In such a sum each counts as positive where it favours this order. The model fades them out between 7 and 14 Å, and each sum is of the faded ones, though the chief couplings are given whole. In the model, parallel spins lie 45 meV per spin above this order, with the structure held.", "In the model this order is stable against every small turn, so no spiral, canting or other order lies lower.", "The response is on a k-mesh of 75 points, with a smearing of 0.05 eV.", "On Cu, r²SCAN's magnons are probably too high, as Sr₂CuO₂Cl₂'s are by nearly half."]}, "run_times": {"this_property": ["r²SCAN single point (26 atoms, 48 k-points, spin-polarised, light settings): 21 s on 16 vCPUs (AMD EPYC).", "r²SCAN single point with exchange couplings (26 atoms, 75 k-points, spin-polarised): 6.6 min on 16 vCPUs (Intel Xeon).", "UppASD, classical Heisenberg Monte Carlo temperature scan with the model's ground state and spin waves (6 spins and 550 couplings per cell, supercells of some thousands of spins): 2.1 min on 2 vCPUs (AMD EPYC).", "Together these used 1.9 vCPU-hours."]}}